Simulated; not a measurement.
{"formula": "NH4In(HPO3)2", "space_group": "P6_3mc", "property": "surface energy and band edges", "of": {"face": "(1 0 -1 4)", "terminations": ["H (out of H4P), with O (out of HO) at 0.19 Å, HO3 at 0.58 Å, NH at 0.87 Å, In at 1.21 Å, H2P2O2 at 1.41 Å, NH2PO3 (out of NH2PO5) at 1.77 Å, 4 H (out of H4P) at 2.59 Å, HO at 2.86 Å, In at 3.00 Å, HO3 at 3.26 Å, NH at 3.55 Å and In at 3.89 Å beneath it as cut", "H, with O at 0.65 Å, P (out of H4P) at 1.15 Å, 2 O (out of NH2PO5) at 1.90 Å, H at 2.68 Å, O at 3.33 Å, In at 3.43 Å, H (out of HO) at 3.57 Å, H3P (out of H4P) at 3.86 Å and NH2PO5 at 4.65 Å beneath it as cut"]}, "method": {"name": "r²SCAN+rVV10 on a slab", "program": "dft"}, "notes": ["The cut isn't flat, but goes round some atoms.", "The cut breaks 3.2 In–O (2.11 to 2.15 Å) bonds per nm², besides 12.0 H···O (2.20 to 2.31 Å) hydrogen bonds, for the two new faces together.", "The slab's two sides differ, so its energy and stress are their means, and any pair of numbers is in the order of the terminations.", "The slab is bare and stoichiometric. A learned potential (PET-OMat) chose its cut.", "The remaining notes are on the crystal's structure and ground state.", "The gap in r²SCAN+rVV10 is typically 20 to 30% too narrow, by our tests."], "caution": "Some of these results are doubtful; see the notes after them.", "structure": {"cell": {"a": 5.456, "c": 13.004}, "sites": [["N", "2b", "1/3", "2/3", 0], ["H", "2a", 0, 0, 0.2439], ["H", "2b", "1/3", "2/3", 0.4384], ["H", "2b", "1/3", "2/3", 0.9214], ["H", "6c", 0.4354, 0.5646, 0.0266], ["In", "2b", "1/3", "2/3", 0.7013], ["P", "2a", 0, 0, 0.1364], ["P", "2b", "1/3", "2/3", 0.3307], ["O", "6c", 0.1542, 0.8458, 0.5996], ["O", "6c", 0.4886, 0.5114, 0.2998]], "relaxed_in": "r²SCAN+rVV10", "starting_structure": "a measured one from the Crystallography Open Database", "slab": {"atoms": 192, "thickness_A": 16.1, "surface_cell": {"a": 5.46, "b": 22.94, "gamma": 90.0}}}, "values": {"mean_surface_energy_J_per_m2": null, "ionisation_energy_eV": null, "electron_affinity_eV": null}, "ground_state": {"method": "r²SCAN+rVV10", "program": "dft", "energy_above_hull_meV_per_atom": 12, "magnetic_order": "none"}, "notes_on_the_results": {"notes": ["As cut, the slab has an electric field inside, from a polar cut or from charge that passes between its sides, and it wasn't relaxed. Another termination of this face needn't have one. Such a field tilts a slab's levels, and makes its energy depend on its thickness. So its figures are unreliable, and none is given as a value."], "on_the_method": {"known_error": "None applies, since it gives no value."}}, "run_times": {"this_property": ["The learned potential PET-OMat, first guess at the structure, which DFT may not use (32 atoms): 9 s on 4 vCPUs (Intel Xeon).", "The learned potential PET-OMat, screening and relaxations of candidate slabs, 8 runs: from 5.1 min (at most 128 atoms, 1 face) to 28 min (at most 200 atoms, 5 faces) on 16 vCPUs (AMD EPYC), summing to 1.8 h.", "r²SCAN+rVV10 single point, 22 runs: from 14 s (96 atoms, 3 k-points, cell with vacuum) to 7.4 min (192 atoms, 30 k-points, cell with vacuum) on 16 vCPUs (AMD EPYC), summing to 47 min.", "r²SCAN+rVV10 single point, 6 runs (32 atoms): from 12 s (54 k-points) to 44 s (64 k-points) on 4 vCPUs, summing to 3.0 min.", "r²SCAN+rVV10 relaxation in a fixed cell, 6 runs (cell with vacuum): from 42 s (96 atoms, 6 k-points, 8 steps) to 2.4 min (192 atoms, 4 k-points, 11 steps) on 16 vCPUs (AMD EPYC), summing to 8.7 min.", "r²SCAN+rVV10 single point with band energies, 3 runs (cell with vacuum): from 2.1 min (160 atoms, 8 k-points, bands at 18 k-points) to 2.7 min (192 atoms, 6 k-points, bands at 12 k-points) on 16 vCPUs (AMD EPYC), summing to 7.2 min.", "r²SCAN+rVV10 single point with band energies (32 atoms, 32 k-points, bands at 1 k-point): 13 s on 4 vCPUs (AMD EPYC).", "HSE06 single point (32 atoms, 32 k-points): 26 s on 16 vCPUs (AMD EPYC).", "HSE06 single point, 2 runs (96 atoms, 3 k-points, cell with vacuum): 76 to 89 s each on 16 vCPUs (AMD EPYC).", "Together these used 47 vCPU-hours.", "These runs were for 8 cuts of its faces together."]}}